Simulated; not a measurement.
{"formula": "PbTe5O11", "space_group": "C2/c", "property": "band gap", "method": {"name": "HSE06, without phonons or spin–orbit coupling, but for the values that name the coupling", "program": "dft", "known_error": "In our tests on 56 compounds of Tl, Pb or Bi, HSE06 without spin–orbit coupling missed the measured gap by 0.5 eV on average, and was usually too wide."}, "notes": ["The change that spin–orbit coupling makes to the gap is from HSE06 made self-consistent with it.", "HSE06's band edges weren't searched for again with the coupling, so its gap with that may really be narrower.", "In our tests on 16 gaps under 4 eV, HSE06 with the coupling was 0.2 eV narrower than measured on average, and it can be 1 eV narrower in an ionic crystal.", "Coordinates of k are in the reciprocal axes of the conventional cell."], "caution": "The crystal's structure or ground state is in some doubt; see the notes after the results.", "values": {"band_gap_eV": 4.36, "gap_type": "direct", "valence_top_at": "zone-boundary point k = (0.5, 0.5, 0)", "conduction_bottom_at": "zone-boundary point k = (0.5, 0.5, 0)", "least_direct_gap_eV": 4.36, "band_gap_with_spin_orbit_eV": 4.21, "least_direct_gap_with_spin_orbit_eV": 4.21}, "structure": {"cell": {"a": 19.121, "b": 4.482, "c": 25.889, "beta": 97.9}, "sites": [["Pb", "8f", 0.2466, 0.1361, 0.1834], ["Te", "8f", 0.0752, 0.4194, 0.9553], ["Te", "8f", 0.0906, 0.0802, 0.5774], ["Te", "8f", 0.091, 0.2375, 0.3236], ["Te", "8f", 0.0918, 0.2549, 0.7147], ["Te", "8f", 0.2424, 0.344, 0.5595], ["O", "8f", 0.01, 0.3187, 0.5936], ["O", "8f", 0.0392, 0.2395, 0.4813], ["O", "8f", 0.0835, 0.1319, 0.2432], ["O", "8f", 0.0899, 0.3681, 0.7955], ["O", "8f", 0.1103, 0.0029, 0.1506], ["O", "8f", 0.1161, 0.4341, 0.3973], ["O", "8f", 0.1435, 0.4461, 0.5797], ["O", "8f", 0.1878, 0.1787, 0.3289], ["O", "8f", 0.1898, 0.3028, 0.7262], ["O", "8f", 0.1922, 0.372, 0.4895], ["O", "8f", 0.2131, 0.0359, 0.0783]], "relaxed_in": "r²SCAN", "starting_structure": "a calculated one from the Materials Project"}, "ground_state": {"method": "r²SCAN", "program": "dft", "energy_above_hull_meV_per_atom": 1, "band_gap_eV": 3.61, "band_gap_with_spin_orbit_eV": 3.46, "magnetic_order": "none"}, "notes_on_the_results": {"notes": ["The remaining notes are on the crystal's structure and ground state.", "The ground state's band edges weren't searched for again with spin–orbit coupling, so its gap with that may be too wide."]}, "run_times": {"this_property": ["HSE06 single point with band energies, 2 runs (68 atoms, 12 k-points): 2.6 min (bands at 2 k-points) and 2.6 min (bands at 3 k-points) on 32 vCPUs (Intel Xeon).", "HSE06+SOC single point with band energies (68 atoms, 12 k-points, bands at 2 k-points): 20 min on 32 vCPUs (Intel Xeon).", "Together these used 14 vCPU-hours."]}}